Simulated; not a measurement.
{"formula": "Ca2RhGe2", "space_group": "P4/mbm", "property": "orbital make-up of the electronic states", "method": {"name": "r²SCAN, with Löwdin's projections of the states", "program": "our DFT code", "known_error": "In our tests on 61 crystals, our DFT code and VASP agreed within 0.05 eV on a centre and 1 point on a share nine times in ten, but another choice of orbitals often changes a share by 10 to 60% of itself, and typically moves a centre by 0.1 eV, or by 0.3 for an early metal's d and 0.7 for a metal's p."}, "notes": ["Our DFT code projects the states on free atoms' orbitals, made orthogonal by Löwdin's method, and our own script averages over energy, so counts and shares are approximate.", "A shell's centre is the mean energy of the middle 80% of its filled states, over all its element's atoms, and its marks are the means around their 10% and 90% points. Its count includes its share of the bonds, so a formally empty shell has one too.", "Energies are from the Fermi level, and states are counted down to −12 eV, or −17 for Ge 4s and Ge 4p. A shell may have gaps between its marks, so its centre is a mean and needn't be a level. Weight in a distant band can pull a mark far out, and the centre too.", "Densities of states are of both spins, and are converged to about 5%, except beside narrow peaks and in dips. Those at the Fermi level are averaged over about 0.1 eV, so beside a steep edge they take in its tail.", "The rest of the states lies in shells that aren't named, such as most elements' outer s, or in no orbital, as between the atoms. Most metals' empty p shells aren't projected on, so their neighbours' counts and shares take in part of that weight.", "The empty d shell of Ca is projected on for the shares, and not for the counts.", "The d shell of Ca is wide enough to take in part of the neighbours' states, so its weight at the Fermi level can be too high."], "caution": "The crystal's structure or ground state is in some doubt; see the notes after the results.", "structure": {"cell": {"a": 6.716, "c": 4.555}, "sites": [["Ca", "4g", 0.1754, 0.6754, 0], ["Rh", "2b", 0, 0, 0.5], ["Ge", "4h", 0.3651, 0.8651, 0.5]], "relaxed_in": "r²SCAN", "starting_structure": "a calculated one from the Alexandria database"}, "values": {"filled_shells": {"Rh 4d": {"electrons_per_atom": 8.5, "centre_eV": -1.92, "lower_mark_eV": -3.3, "upper_mark_eV": -0.9}, "Ge 4s": {"electrons_per_atom": 1.5, "centre_eV": -8.3, "lower_mark_eV": -9.9, "upper_mark_eV": -4.9}, "Ge 4p": {"electrons_per_atom": 3.4, "centre_eV": -2.19, "lower_mark_eV": -4.7, "upper_mark_eV": -0.5}}, "states_at_the_fermi_level_per_eV_per_atom": 0.35, "mean_states_per_eV_per_atom_in_ranges_from_the_fermi_level": {"−1.5 to 0 eV": 0.74, "−0.3 to 0 eV": 0.36, "0 to 0.3 eV": 0.32, "0 to 1.5 eV": 0.37}, "shares_at_the_fermi_level_percent": {"Ge 4p": 37, "Rh 4d": 30, "Ca 3d": 27, "the rest": 6}, "states_at_the_fermi_level_per_eV_per_atom_of_its_element": {"Ca 3d": 0.23, "Rh 4d": 0.53, "Ge 4s": 0.002, "Ge 4p": 0.32}}, "ground_state": {"method": "r²SCAN", "program": "our DFT code", "energy_above_hull_meV_per_atom": 92, "magnetic_order": "none"}, "notes_on_the_results": {"notes": ["Within 1.5 eV of the Fermi level the density of states, per eV and atom and averaged over about 0.1 eV, is highest (1.19) at −1.10 eV. It stays above half of that from −2.88 to −0.48 eV, which reaches beyond those 1.5 eV. Within 1.5 eV of the Fermi level it is lowest (0.21) at +0.50 eV.", "The remaining notes are on the crystal's structure and ground state.", "Another structure of this formula, one from OQMD in space group C2/m, lies 83 meV per atom below the crystal."]}, "run_times": {"this_property": ["Our DFT code, r²SCAN single point with density of states, 2 runs (10 atoms, 288 k-points, 1,500-point k-mesh for the density of states): 17 to 30 s each on 16 vCPUs.", "Of these, the runs added for the analysis of the shells (methods run: r²SCAN) used 8.0 vCPU-minutes.", "Of these, the runs added for the analysis of the Fermi level (methods run: r²SCAN) used 4.5 vCPU-minutes.", "A calculation may also rest on runs that weren't added for it."]}}